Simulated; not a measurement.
{"formula": "WCl6", "space_group": "R-3", "property": "relaxed structure and ground state", "method": {"name": "BLYP", "program": "dft", "in_general": "The crystal is relaxed with density functional theory in a plane-wave PAW code, using BLYP, a GGA functional, with spin. DFT starts from a learned potential's guess (PET-MAD or PET-OMat) where that lies near the starting structure, and from the starting structure too where the guess goes far. A few collinear magnetic orders are tried wherever a moment survives, and the relaxation keeps the starting symmetry unless such an order lowers it. All this is at 0 K, for perfectly ordered crystals, without zero-point energy, spin–orbit coupling, a Hubbard U or long-range dispersion forces."}, "caution": "Some of these results are doubtful; see the notes after them.", "structure": {"cell": {"a": 10.839, "c": 28.381}, "sites": [["W", "3a", 0, 0, 0], ["Cl", "18f", 0.0105, 0.1806, 0.0474]], "relaxed_in": "BLYP", "starting_structure": "a measured one from the Crystallography Open Database", "before_relaxation": {"space_group": "R-3", "cell": {"a": 6.088, "c": 16.68}, "sites": [["W", "3a", 0, 0, 0], ["Cl", "18f", 0, 0.295, 0.08]]}}, "values": {"volume_Å3_per_atom": 137.49, "density_g_per_cm3": 0.68, "formation_energy_eV_per_atom": -0.977, "band_gap_eV": 2.01, "least_direct_gap_eV": 2.01, "magnetic_order": "none"}, "measured": ["The calculation began from the structure of COD 1537510 (Recueil des Travaux Chimiques des Pays-Bas et de la Belgique 62, 197, 1943)."], "notes_on_the_results": {"notes": ["Relaxed WCl₆: space group R-3, 7 atoms in the primitive cell, 137.49 Å³ per atom, 0.68 g/cm³", "Neighbours: W has 6 Cl at 2.33 Å [WCl₆ octahedron]. Cl has 1 W at 2.33 Å.", "The strongest bonds, judged by their lengths, form separate WCl₆ groups, and the shortest contact between those is Cl–Cl at 7.54 Å.", "DFT ends in this structure from a learned potential's guess, which lay near the starting structure.", "Formation energy: −0.977 eV per atom, from bcc W (space group Im-3m) and Cl₂ molecules.", "Magnetism: no moments survive from a start with parallel spins.", "Band gap (BLYP): 2.01 eV, direct, at Γ. The valence bands are as high at the zone-boundary point k = (0, 0.5, 1), to within 0.01 eV. Here k is in the reciprocal axes of the conventional cell."], "on_the_method": {"caveats": ["Its layers, chains or molecules are all but unbound in this functional, so its volume probably depends on where the relaxation stopped."]}}, "run_times": {"this_calculation": ["BLYP single point (7 atoms, 4×4×4 k-mesh, spin-polarised): 5 s on 4 vCPUs (AMD EPYC).", "BLYP relaxation, 2 runs (7 atoms): 5 s (16 k-points, 2 steps) and 53 s (4×4×4 k-mesh, 27 steps) on 4 vCPUs (AMD EPYC).", "BLYP relaxation (7 atoms, 50 k-points, 2 steps): 5 s on 16 vCPUs (Intel Xeon).", "BLYP single point with band energies, 2 runs (7 atoms, 16 k-points): 7 s (bands at 15 k-points) and 8 s (bands at 18 k-points) on 4 vCPUs (AMD EPYC).", "Together these used 6.5 vCPU-minutes."]}}